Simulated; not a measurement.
{"formula": "Sc2SnSe4", "space_group": "C2/m", "property": "refractive index and optical absorption", "method": {"name": "r²SCAN+rVV10 by independent particles, moved to HSE06's gap, without excitons, local fields, phonons or spin–orbit coupling", "program": "dft", "known_error": "In our tests on 54 crystals with direct gaps over 1.2 eV, it missed the refractive index measured below the gap by 3% on average, while Abbe numbers were about a quarter too high, and absorption near the edge was often only half the measured."}, "notes": ["Coordinates of k are in the reciprocal axes of the conventional cell."], "caution": "Some of these results are doubtful; see the notes after them.", "structure": {"cell": {"a": 15.247, "b": 3.919, "c": 6.708, "beta": 114.23}, "sites": [["Sc", "4i", 0.2625, 0, 0.2759], ["Sn", "2a", 0, 0, 0], ["Se", "4i", 0.1352, 0, 0.4682], ["Se", "4i", 0.3539, 0, 0.0081]], "relaxed_in": "r²SCAN+rVV10", "starting_structure": "a guess, made by putting other elements into a known structure and scaling its cell"}, "values": {"refractive_index_at_long_wavelengths": 3.1, "electronic_permittivity": 9.62, "refractive_index_at_589_nm": 3.72, "refractive_index_at_589_nm_by_polarisation": {"nearly perpendicular to the ab plane": 3.52, "at 7° from a": 3.81, "along b": 3.83}, "birefringence_at_long_wavelengths": 0.19, "birefringence_at_589_nm": 0.314, "abbe_number": null, "onset_of_direct_absorption_at_1_per_μm_eV": 1.41, "onset_above_band_gap_eV": 0.79, "onset_of_direct_absorption_at_10_per_μm_eV": 2.25, "direct_absorption_at_589_nm_per_μm": 6.6, "efficiency_of_an_ideal_solar_cell_0.5_μm_thick_by_direct_absorption_percent": 9.7}, "ground_state": {"method": "r²SCAN+rVV10", "program": "dft", "energy_above_hull_meV_per_atom": 64, "magnetic_order": "none"}, "notes_on_the_results": {"notes": ["Every transition is moved up by 0.44 eV, which makes the least direct gap 1.37 eV, as in HSE06. The band gap in HSE06 is 0.62 eV, and without phonons nothing is absorbed between the two.", "The transition across r²SCAN+rVV10's least direct gap, at a point near k = (0.91, 0, −0.23), is weak: its Kane energy 2|p|²/m is 0.55 eV, as a mean over polarisations. The first transition at that point whose mean Kane energy is 1 eV or more lies 1.55 eV higher.", "Some polarisation reaches 1 per μm at 1.37 eV, and at 1.73 eV all of them do, a spread of 0.36 eV. The first polarisation lies at 53° from a and the last at 29° from a, 82° apart.", "Up to 8 eV, the mean ε₂, smoothed by 0.1 eV, has peaks of 14 at 3.4 eV and 12 at 5.1 eV.", "Light of 589 nm lies above the direct gap, so the index there is the real part of a complex one, which we haven't tested and which can change fast with the wavelength. The mean index rises by 0.2564 from 656 to 486 nm, for an Abbe number of 10.6, which doesn't count, since the crystal absorbs at or near those wavelengths.", "Sunlight (AM1.5G) offers 61.7 mA/cm² above the band gap of 0.62 eV, of which a film 500 nm thick on a mirror, with no reflection at its front, absorbs 31.9 by direct transitions. With only the radiative loss of a perfect absorber with that gap, a film's efficiency would be 9.7%. With so indirect a gap a real film also absorbs with a phonon's help, as silicon does, and could be far more efficient.", "The onsets share the error of HSE06's gap. In our tests on 27 semiconductors to which it gave under 1 eV, HSE06 missed the measured gap by 0.2 eV on average.", "The remaining notes are on the crystal's structure and ground state.", "Another structure of this formula, one built by analogy in space group Pnma, lies 31 meV per atom below the crystal.", "In r²SCAN+rVV10, a gap as narrow as this crystal's is often half the real one, or less."]}, "run_times": {"this_property": ["HSE06 single point with band energies (7 atoms, 80 k-points, bands at 4 k-points): 18 s on 16 vCPUs (AMD EPYC).", "r²SCAN+rVV10 single point with independent-particle optics (7 atoms, 200 k-points, 100-point k-mesh for the optics, 94 bands, k·p interpolation between the k-points): 43 s on 4 vCPUs (AMD EPYC).", "r²SCAN+rVV10 single point with independent-particle optics (7 atoms, 200 k-points, 1 k-point for the optics, 22 empty bands): 24 s on 4 vCPUs (AMD EPYC).", "Together these used 9.3 vCPU-minutes."]}}